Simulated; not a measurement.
{"title": "On bare α-Al₂O₃(0001), one Al atom takes 3 hfac", "sort": "removal by an acid", "process": "A model of a step in thermal atomic layer etching. Materials and reagents are varied systematically, so this pair needn't be a known or workable etch.", "surface": "bare α-Al₂O₃(0001). The reacting atom is one of the top Al atoms, chosen for its low coordination. It starts with 3 O as neighbours.", "notation": "Each energy is that of its equation's right side less the left, so it's negative where energy is released. What isn't in square brackets is a gas. hfac is hexafluoroacetylacetonate.", "series": [{"series": "On oxides, a metal atom takes 3 hfac", "what_changes": "the surface", "here": "bare α-Al₂O₃(0001)"}, {"series": "On bare α-Al₂O₃(0001), one Al atom takes 3 of an anionic ligand", "what_changes": "the ligand", "here": "hfac"}, {"series": "On bare α-Al₂O₃(0001), one Al atom takes one hfac after another", "what_changes": "their number", "here": 3}, {"series": "On oxides, a metal atom takes as many hfac as its valence", "what_changes": "the surface", "here": "bare α-Al₂O₃(0001)"}], "method": {"slab": "The slab was cut from the bulk crystal, with 4 Al–O₃–Al layers, of which the lowest is held. Its back is bare and relaxed. For this record DFT relaxed all but the 35 held atoms of the slab's 140 (Al₅₆O₈₄), in a periodic cell of 12.58 by 12.58 Å at 120° (1.37 nm²) that is 27.5 Å high.", "dft": "Plane-wave PAW DFT in our DFT code, with a cutoff of 570 eV (around which the plane waves fade out), the Γ point alone, Gaussian smearing of 0.02 eV and a dipole correction. Each gas is one molecule in a box, at the same cutoff. Structures were converged on r²SCAN+rVV10's own forces, to 0.03 eV/Å unless a doubt says otherwise, by our optimiser, in which a learned potential only chooses the next point. Each energy is then a single point with a search for lower electronic states, magnetic ones included. The values in HSE06-D3(BJ), rev-vdW-DF2, RPBE and ωB97M-V are such single points on r²SCAN+rVV10's structures, and not those methods' own minima or saddles. RPBE has no dispersion term, so can put a state that dispersion binds, as it does a large adsorbed molecule, far too high.", "search": "Each changed surface was searched with the potential PET-MAD-S 1.6, learned from r²SCAN without spin, with D3(BJ) added, in 432 to 480 relaxations from random starts, short hot dynamics, ligands placed anew, hops of anions and hops of protons. Only forms in which every ligand is whole and bonded to the reacting atom, and no other metal atom has moved by over 1.6 Å, were counted. Those counts include a deeper search, from new starts and with more moves of anions, for the surface with 2 hfac on its Al atom and 2 H on its O atoms, the surface with 3 hfac on its Al atom and 3 H on its O atoms and the surface without its Al atom and with 3 H in its place. The vacancy was also searched without the limit on moves, which gained 0.1 eV at most. Molecules' shapes and spins were searched with the learned potential OrbMol-v2. DFT relaxed the lowest one or few of each, and its own lowest is given. A lower form may exist.", "crystal": "The bulk crystal is Al₂O₃ in the space group R-3c, relaxed in r²SCAN+rVV10, with a 5×5×5 mesh of k-points."}, "known_errors": ["This sort missed our check against whether acetylacetone etches oxide powders continuously, a little or not at all, which tests only an order. Over 9 cases, the energy of an atom's whole removal from one flat face in r²SCAN+rVV10 put 7 of 20 like pairs (35%) in the measured order, where the mark was 75% and chance gives 50%. So these energies alone don't tell which oxides an acid etches. No other acid was tested. Split afterwards, 4 of 6 pairs of one valence were right, but only 3 of the other 14. The likely reason is that these energies lack the entropy of the gas that is used up, and so favour a metal that takes more ligands.", "A search with twice the effort and another seed led DFT to a form of one of the changed surfaces over 0.1 eV lower in 11 of 46 repeated cases (by up to 1.33 eV). Those repeats were made without any deeper search. On halides, slabs with 1.5 to 2.1 times the atoms changed 12 cases' energies by 0.076 eV on average (2.1% of their mean size), and by at most 0.22. VASP, on the same structures and where it found the same total moments, changed 26 cases' energies by 0.035 eV on average (1.3% of their mean size), and by at most 0.18. A finer k-mesh changed 24 cases' energies by 0.007 eV on average (0.2% of their mean size), and by at most 0.08.", "With two or more ligands on the atom, one search alone can miss a far lower form. ", "Molecules and crystals passed our check of the changes between like cases, against measured or tabulated enthalpies, which include the vibrations that these energies lack. r²SCAN+rVV10's mean errors, with their shares of the enthalpies' mean size, were 0.17 eV (5%) for 19 sublimations of halides, 0.10 eV (9%) for 13 gaseous dimers and adducts, 0.31 eV (33%) for 9 gas reactions that each exchange two to four F for Cl (half of it from InF₃ alone) and 0.33 eV (35%) for 4 reactions that form gaseous acetylacetonates. In the first two groups its values mostly lie above the enthalpies. On r²SCAN+rVV10's structures the four shares were 4, 8, 50 and 52% in HSE06-D3(BJ); 11, 10, 39 and 46% in rev-vdW-DF2; 43, 42, 41 and 53% in RPBE; 4, 5, 35 and 24% in ωB97M-V.", "Energies are electronic ones, extrapolated to no smearing, with no zero-point, thermal or entropy terms and no spin–orbit coupling. They hold for this slab and coverage, and the slab's size wasn't varied for this case.", "These are differences between minima. No barrier was calculated, nor any decomposition of the ligands, and each gas is the one written molecule, though some would condense or form larger ones."], "doubts": ["Some of these results are doubtful; see the notes after them."], "values": [{"quantity": "energy to take up the last ligand from its acid", "definition": "[the surface with 2 hfac on its Al atom and 2 H on its O atoms] + Hhfac → [the surface with 3 hfac on its Al atom and 3 H on its O atoms]", "eV": {"r²SCAN+rVV10": -2.53, "HSE06-D3(BJ)": -2.26, "rev-vdW-DF2": -2.22, "RPBE": -0.47, "ωB97M-V": -2.61}, "agreement": "The 4 methods with dispersion agree on the sign, and span 0.39 eV, or 15% of r²SCAN+rVV10's value. RPBE, without dispersion, has the same sign as r²SCAN+rVV10."}, {"quantity": "energy for the atom to leave with its ligands", "definition": "[the surface with 3 hfac on its Al atom and 3 H on its O atoms] → [the surface without its Al atom and with 3 H in its place] + Al(hfac)₃", "eV": {"r²SCAN+rVV10": 4.84, "HSE06-D3(BJ)": 4.5, "rev-vdW-DF2": 4.15, "RPBE": 0.66, "ωB97M-V": 4.83}, "agreement": "The 4 methods with dispersion agree on the sign, and span 0.69 eV, or 14% of r²SCAN+rVV10's value. RPBE, without dispersion, has the same sign as r²SCAN+rVV10."}, {"quantity": "energy of the whole removal from this site", "definition": "[the starting surface] + 3 Hhfac → [the surface without its Al atom and with 3 H in its place] + Al(hfac)₃", "eV": {"r²SCAN+rVV10": -3.57, "HSE06-D3(BJ)": -3.11, "rev-vdW-DF2": -3.13, "RPBE": -2.31, "ωB97M-V": -3.45}, "agreement": "The 4 methods with dispersion agree on the sign, and span 0.46 eV, or 13% of r²SCAN+rVV10's value. RPBE, without dispersion, has the same sign as r²SCAN+rVV10."}, {"quantity": "energy of the whole removal from the bulk crystal", "definition": "[one Al atom's share of the bulk crystal] + 3 Hhfac → Al(hfac)₃ + 1.5 H₂O", "eV": {"r²SCAN+rVV10": -0.64, "HSE06-D3(BJ)": -0.35, "rev-vdW-DF2": -0.56, "RPBE": -0.61, "ωB97M-V": -0.62}, "agreement": "The 4 methods with dispersion agree on the sign, and span 0.29 eV, or 45% of r²SCAN+rVV10's value. RPBE, without dispersion, has the same sign as r²SCAN+rVV10."}], "notes": ["In the search for the surface with 3 hfac on its Al atom and 3 H on its O atoms, the learned potential met a form 0.14 eV below its own lowest, in which a ligand was no longer bonded to the reacting atom, and which DFT didn't calculate. That form was passed over, so the state may be metastable.", "With 3 hfac, the Al atom has moved 3.0 Å from its site."], "states": {"about": "All of these are r²SCAN+rVV10's, unless a key names another method. An atom's number is its place in the cell, and a bonded neighbour is any atom within about 1.3 times the sum of the covalent radii. A slab's gap and edges are those of the whole thin slab at its k-points, surface states and underside included, so they aren't the material's own. Where a molecule has no bound empty level, its LUMO is a state of its box. The dipole is the whole cell's, and is positive where its positive end is on top. Numbers differ from state to state. Positions are those of the reacting atom, its ligands and their bonded neighbours, or of the atoms around a vacancy, with the vacuum along +z.", "each": [{"state": "the starting surface", "formula": "Al₅₆O₈₄", "bonded_neighbours_Å": {"Al139": "O130 1.69, O126 1.69, O118 1.69"}, "bonds_that_tie_it_to_the_surface_Å": {"Al139": [1.69, 1.69, 1.69]}, "bader_charges_e": {"Al139": 2.55}, "gap_eV": {"r²SCAN+rVV10": 5.37, "HSE06-D3(BJ)": 6.18}, "band_edges_from_the_vacuum_eV": {"r²SCAN+rVV10": {"highest_filled": -6.65, "lowest_empty": -1.28}, "HSE06-D3(BJ)": {"highest_filled": -7.37, "lowest_empty": -1.19}}, "dipole_e_Å": 0.01, "positions_Å": "O118 10.56 3.56 12.62; O126 8.71 5.81 12.62; O130 7.69 3.08 12.62; Al139 8.98 4.15 12.76"}, {"state": "the surface with 2 hfac on its Al atom and 2 H on its O atoms", "formula": "Al₅₆C₁₀H₄O₈₈F₁₂", "other_starts_relaxed_by_dft_lie_higher_by_eV": [0.05, 0.07, 0.07, 0.08, 0.19, 0.22], "bonded_neighbours_Å": {"Al139": "O118 1.72, O126 1.74, O130 1.91, O141 1.96, O156 2.05", "H155": "O130 0.97", "H170": "O121 0.96"}, "bonds_that_tie_it_to_the_surface_Å": {"Al139": [1.72, 1.74, 1.91]}, "ligands'_bonds_to_metal_atoms_Å": ["hfac: O141–Al139 1.96, F144–Al140 2.16, O153–Al135 1.83", "hfac: O156–Al139 2.05, F159–Al138 2.04, O168–Al136 1.83"], "rise_from_its_starting_place_Å": 0.62, "bader_charges_e": {"Al139": 2.6, "O141": -1.26, "O153": -1.34, "O156": -1.27, "O168": -1.34, "sum over the ligands": -1.9}, "gap_eV": {"r²SCAN+rVV10": 2.19, "HSE06-D3(BJ)": 3.33}, "dipole_e_Å": 0.18}, {"state": "the surface with 3 hfac on its Al atom and 3 H on its O atoms", "formula": "Al₅₆C₁₅H₆O₉₀F₁₈", "other_starts_relaxed_by_dft_lie_higher_by_eV": [0.25, 0.34, 0.4, 0.48, 0.72, 1.02], "bonded_neighbours_Å": {"Al139": "O171 1.86, O119 1.87, O133 1.89, O126 1.91, O142 1.91, O156 2.00", "H141": "O126 0.99", "H170": "O118 0.96", "H185": "O130 0.96"}, "bonds_that_tie_it_to_the_surface_Å": {"Al139": [1.87, 1.89, 1.91]}, "ligands'_bonds_to_metal_atoms_Å": ["hfac: O142–Al139 1.91, F152–Al138 2.10, O154–Al140 1.87", "hfac: O156–Al139 2.00, O168–Al136 1.84", "hfac: O171–Al139 1.86, O183–Al135 1.82"], "rise_from_its_starting_place_Å": 1.17, "bader_charges_e": {"Al139": 2.62, "O142": -1.33, "O154": -1.3, "O156": -1.29, "O168": -1.33, "O171": -1.32, "O183": -1.33, "sum over the ligands": -2.79}, "gap_eV": {"r²SCAN+rVV10": 1.99, "HSE06-D3(BJ)": 3.13}, "band_edges_from_the_vacuum_eV": {"r²SCAN+rVV10": {"highest_filled": -6.25, "lowest_empty": -4.25}, "HSE06-D3(BJ)": {"highest_filled": -7.04, "lowest_empty": -3.9}}, "dipole_e_Å": 0.17, "positions_Å": "O118 10.49 3.61 12.57; O119 9.54 8.16 12.76; O126 8.81 5.78 12.64; O130 7.74 3.13 12.58; O133 11.24 6.32 12.75; Al135 12.69 7.32 13.14; Al136 11.67 11.84 13.13; Al138 3.61 10.35 12.97; Al139 9.83 6.73 13.94; Al140 7.95 8.91 13.14; H141 8.94 4.80 12.62; O142 8.18 6.95 14.88; C143 7.03 6.68 15.31; C144 6.75 5.25 15.80; F145 5.47 4.90 15.55; F146 6.93 5.18 17.13; F147 7.55 4.35 15.23; C148 6.00 7.60 15.51; C149 6.24 8.95 15.28; C150 5.17 9.98 15.73; F151 4.79 9.78 16.98; F152 3.97 9.87 14.98; F153 5.58 11.21 15.57; O154 7.29 9.45 14.81; H155 5.06 7.27 15.92; O156 10.48 8.17 15.18; C157 10.21 8.79 16.24; C158 9.60 7.98 17.42; F159 9.69 6.67 17.25; F160 8.29 8.28 17.59; F161 10.22 8.28 18.57; C162 10.31 10.15 16.56; C163 10.84 11.25 15.88; C164 10.54 12.64 16.47; F165 10.03 13.43 15.52; F166 9.69 12.63 17.50; F167 11.69 13.20 16.90; O168 11.58 11.27 14.88; H169 9.86 10.40 17.51; H170 10.58 3.26 13.46; O171 10.34 5.33 15.04; C172 11.15 4.71 15.77; C173 10.53 3.44 16.38; F174 11.41 2.70 17.06; F175 10.01 2.67 15.41; F176 9.54 3.78 17.22; C177 12.47 5.00 16.11; C178 13.20 6.11 15.70; C179 14.61 6.30 16.28; F180 15.47 6.67 15.33; F181 15.10 5.21 16.87; F182 14.58 7.29 17.20; O183 12.84 7.04 14.93; H184 12.97 4.30 16.76; H185 7.43 3.13 13.49"}, {"state": "Hhfac", "formula": "C₅H₂O₂F₆", "bonded_neighbours_Å": {"H1": "O14 1.01"}, "bader_charges_e": {"H1": 0.65, "O14": -1.16}}, {"state": "the surface without its Al atom and with 3 H in its place", "formula": "Al₅₅H₃O₈₄", "bonded_neighbours_Å": {"H140": "O130 0.96", "H141": "O126 0.97", "H142": "O118 0.96", "O130": "H140 0.96, Al111 1.80, Al102 1.89", "O118": "H142 0.96, Al107 1.80, Al104 1.89", "O126": "H141 0.97, Al112 1.79, Al105 1.86"}, "gap_eV": {"r²SCAN+rVV10": 5.38, "HSE06-D3(BJ)": 6.21}, "dipole_e_Å": 0.02, "positions_Å": "O118 10.51 3.57 12.57; O126 8.73 5.80 12.60; O130 7.70 3.14 12.57; H140 7.38 3.18 13.48; H141 8.92 4.85 12.69; H142 10.59 3.30 13.48"}, {"state": "Al(hfac)₃", "formula": "AlC₁₅H₃O₆F₁₈", "bonded_neighbours_Å": {"Al1": "O16 1.88, O28 1.88, O14 1.88, O42 1.88, O2 1.88, O30 1.88"}, "bader_charges_e": {"Al1": 2.62, "O2": -1.29, "O14": -1.29, "O16": -1.29, "O28": -1.29, "O30": -1.29, "O42": -1.29}, "homo_lumo_gap_eV": {"r²SCAN+rVV10": 3.22, "HSE06-D3(BJ)": 4.06}, "positions_Å": "Al1 10.57 10.66 10.75; O2 9.05 9.56 10.57; C3 8.79 8.75 9.65; C4 7.54 7.91 9.91; F5 7.70 7.19 11.03; F6 6.48 8.70 10.07; F7 7.28 7.05 8.91; C8 9.52 8.56 8.48; C9 10.66 9.33 8.25; C10 11.44 9.17 6.94; F11 11.50 10.34 6.30; F12 12.69 8.77 7.20; F13 10.88 8.27 6.12; O14 11.14 10.20 9.03; H15 9.20 7.84 7.75; O16 9.60 12.11 10.07; C17 9.97 13.31 9.95; C18 8.89 14.23 9.38; F19 8.50 13.79 8.17; F20 7.82 14.23 10.18; F21 9.31 15.49 9.25; C22 11.22 13.82 10.28; C23 12.20 12.97 10.76; C24 13.59 13.53 11.11; F25 13.89 13.26 12.38; F26 14.52 12.95 10.33; F27 13.67 14.85 10.93; O28 12.09 11.73 10.96; H29 11.43 14.87 10.14; O30 11.52 9.18 11.43; C31 11.49 8.72 12.61; C32 12.27 7.41 12.77; F33 12.21 6.93 14.01; F34 13.56 7.60 12.45; F35 11.77 6.48 11.94; C36 10.84 9.28 13.70; C37 10.14 10.47 13.55; C38 9.48 11.13 14.76; F39 9.65 10.42 15.88; F40 8.16 11.26 14.55; F41 9.99 12.35 14.96; O42 10.00 11.13 12.48; H43 10.89 8.80 14.67"}, {"state": "H₂O", "formula": "H₂O", "bonded_neighbours_Å": {"H1": "O2 0.96"}, "bader_charges_e": {"H1": 0.57, "O2": -1.14}}]}, "notes_on_the_results": {"doubts": ["In the surface with 2 hfac on its Al atom and 2 H on its O atoms the ligands come within 2.7 Å of their periodic images, so its energy is that of a crowded layer.", "In the surface with 3 hfac on its Al atom and 3 H on its O atoms the ligands come within 2.3 Å of their periodic images, so its energy is that of a crowded layer."]}, "run_times": ["r²SCAN+rVV10 relaxation in our DFT code, with the learned potential PET-MAD choosing the steps, 17 runs (140 to 185 atoms): 36 to 199 s each on 16 vCPUs (AMD EPYC, Intel Xeon).", "r²SCAN+rVV10 single point in our DFT code, with a search for lower electronic states, 17 runs (140 to 185 atoms): 47 to 133 s each on 16 vCPUs (AMD EPYC, Intel Xeon).", "search for low forms with the learned potential PET-MAD and D3(BJ), 9 runs (142 to 185 atoms): 1,473 to 5,005 s each on 16 vCPUs (AMD EPYC, Intel Xeon).", "search for low forms with the learned potential PET-MAD and D3(BJ) (140 atoms): 2,277 s on 32 vCPUs (Intel Xeon).", "rev-vdW-DF2 single point in our DFT code, with a search for lower electronic states, 5 runs (140 to 185 atoms): 32 to 150 s each on 16 vCPUs (AMD EPYC, Intel Xeon).", "RPBE single point in our DFT code, with a search for lower electronic states, 5 runs (140 to 185 atoms): 20 to 43 s each on 16 vCPUs (AMD EPYC).", "HSE06-D3(BJ) single point in our DFT code, with a search for lower electronic states, 3 runs (140 to 142 atoms): 14 to 16 s each on one H200.", "ωB97M-V single point in our DFT code, with a search for lower electronic states, 2 runs (140 to 142 atoms): 20 to 26 s each on one H200.", "HSE06-D3(BJ) single point in our DFT code, with a search for lower electronic states (170 atoms): 20 s on one H100.", "ωB97M-V single point in our DFT code, with a search for lower electronic states, 2 runs (142 to 170 atoms): 30 to 39 s each on one H100.", "HSE06-D3(BJ) single point in our DFT code, with a search for lower electronic states (185 atoms): 646 s on 16 vCPUs (Intel Xeon).", "ωB97M-V single point in our DFT code, with a search for lower electronic states (185 atoms): 870 s on 16 vCPUs (AMD EPYC).", "search for a molecule's low forms with the learned potential OrbMol-v2, 3 runs (3 to 43 atoms): 8 to 205 s each on 8 vCPUs (AMD EPYC, Intel Xeon).", "r²SCAN+rVV10 relaxation of a molecule in our DFT code, with the learned potential OrbMol-v2 choosing the steps, 3 runs (3 to 43 atoms): 14 to 61 s each on 16 vCPUs (AMD EPYC).", "r²SCAN+rVV10 single point of a molecule in our DFT code, with a search for lower electronic states, 2 runs (15 to 43 atoms): 29 to 72 s each on 16 vCPUs (AMD EPYC).", "rev-vdW-DF2 single point of a molecule in our DFT code, with a search for lower electronic states, 2 runs (15 to 43 atoms): 20 to 44 s each on 16 vCPUs (AMD EPYC).", "RPBE single point of a molecule in our DFT code, with a search for lower electronic states, 2 runs (15 to 43 atoms): 13 to 28 s each on 16 vCPUs (AMD EPYC).", "HSE06-D3(BJ) single point of a molecule in our DFT code, with a search for lower electronic states, 2 runs (15 to 43 atoms): 19 to 20 s each on one H200.", "ωB97M-V single point of a molecule in our DFT code, with a search for lower electronic states, 2 runs (15 to 43 atoms): 22 to 32 s each on one H200.", "r²SCAN+rVV10 single point of a molecule in our DFT code, with a search for lower electronic states (3 atoms): 32 s on 8 vCPUs (AMD EPYC).", "rev-vdW-DF2 single point of a molecule in our DFT code, with a search for lower electronic states (3 atoms): 18 s on 8 vCPUs (AMD EPYC).", "RPBE single point of a molecule in our DFT code, with a search for lower electronic states (3 atoms): 11 s on 8 vCPUs (AMD EPYC).", "HSE06-D3(BJ) single point of a molecule in our DFT code, with a search for lower electronic states (3 atoms): 20 s on 8 vCPUs (AMD EPYC).", "ωB97M-V single point of a molecule in our DFT code, with a search for lower electronic states (3 atoms): 66 s on 8 vCPUs (AMD EPYC).", "r²SCAN+rVV10 single point of the bulk crystal in our DFT code, with a search for lower electronic states (10 atoms): 4 s on 16 vCPUs (AMD EPYC).", "rev-vdW-DF2 single point of the bulk crystal in our DFT code, with a search for lower electronic states (10 atoms): 5 s on 16 vCPUs (AMD EPYC).", "RPBE single point of the bulk crystal in our DFT code, with a search for lower electronic states (10 atoms): 4 s on 16 vCPUs (AMD EPYC).", "HSE06-D3(BJ) single point of the bulk crystal in our DFT code, with a search for lower electronic states (10 atoms): 13 s on one H200.", "ωB97M-V single point of the bulk crystal in our DFT code, with a search for lower electronic states (10 atoms): 15 s on one H200."]}